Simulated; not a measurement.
{"material": "amorphous SiO₂/largely crystalline HfO₂ with an oxide layer of 50% Mo and 50% Tm", "family": "dipole layers between amorphous silica and largely crystalline hafnia", "design": {"dopant": "Mo", "codopant": "Tm", "share": 50}, "added_cations_1e14_per_cm2": {"Mo": 3.63, "Tm": 3.63}, "method": "Learned potentials made this structure. NEP89 quenched the two films, and PET-MAD relaxed them, and then, with every mass set to 25 u, melted the middle of the stack at 5000 K, held it at 3200 K for 4.5 ps, cooled it to 1400 K in 9 ps and then to 100 K, and relaxed it. r²SCAN in our DFT code at 500 eV (PAW, Γ point, dipole correction) then relaxed it for up to 12 steps, towards 0.12 eV/Å. Atoms tagged 0 stayed where the potentials put them, and those tagged 2 moved as one body. The undoped stacks' and crystalline oxides' values were calculated beforehand in our DFT code, with the same PAW files. A threshold shift is the vacuum step of a blank, which is the same stack with a layer of HfO₂, less this stack's. The learned potential is poor for open 4f shells, so it melted Lu in place of Tm, and only the DFT relaxation tells the two apart. There Tm is trivalent, with its 4f electrons held in the core, so their levels are left out of the gap.", "check_against_measurements": "This method missed its check: for six elements, differences between mean shifts were 0.32 V off, where 0.25 was allowed and predicting no change gives 0.44. That supports a large change's direction, and not its size. The other quantities are unchecked. No measured shift was compared for Mo. No measured shift was compared for Tm.", "limits": "There is no silicon channel, gate metal or fixed charge, and the layer was put at the interface by hand. The potentials have no explicit long-range electrostatics. PET-MAD's energies favour large dipoles more than r²SCAN's do, so it probably exaggerates differences between layers. The slab's free faces can set its gap. The melt's height is fixed by an assumed volume for each oxide, which the added thickness mostly repeats.", "note": "This is one small glass. Its step scatters from glass to glass by 0.6 to 1.2 V, depending on the layer, so only the mean of many is a prediction. A state's shares are as our DFT code divides it among the atoms, and another division would give other shares.", "caution": "Some of these results are doubtful; see the notes after them.", "zero_of_the_shifts": "The blank only adds HfO₂ to HfO₂, which should shift nothing, yet its vacuum step lies 0.26 ± 0.05 V from that of the stack with no layer, for an unknown cause. So the zero of these shifts is unsure by about that much, and those from the blank were mostly more negative than the measured ones. This layer's mean shift is negative from the blank and positive from the stack with no layer, so the calculation doesn't show which way it moves a threshold.", "threshold_shift_of_all_cells_V": {"mean": -0.023, "standard_error": 0.073, "cells": 126, "mean_from_the_stack_with_no_layer": 0.239}, "r2SCAN": {"vacuum_step_hafnia_less_silica_eV": -0.823, "slab_gap_eV": 2.239, "highest_filled_state_shares": {"O": 0.96, "Si": 0.0, "Hf": 0.04, "Tm": 0.0, "Mo": 0.0}, "lowest_empty_state_shares": {"O": 0.37, "Si": 0.01, "Hf": 0.02, "Tm": 0.0, "Mo": 0.6}, "threshold_shift_V": -1.105, "largest_force_left_eV_per_angstrom": 0.058, "dopants": {"Mo": {"effective_coordination_number": 4.3, "oxygen_bond_angstrom": 1.806, "share_of_its_oxygens_on_Si": 0.06, "share_of_its_oxygens_on_Hf": 0.67}, "Tm": {"effective_coordination_number": 6.24, "oxygen_bond_angstrom": 2.225, "share_of_its_oxygens_on_Si": 0.17, "share_of_its_oxygens_on_Hf": 0.74}}, "Si_O_Si_bridges": 46, "oxygens_on_one_Si": 4, "O_O_bonds": 0}, "structure_from_the_learned_potentials": {"cell_angstrom": [10.5, 10.5, 30.0], "elements": "O O O O Si O O Si Si Si O O Si O O O O Si Si O O O O O Si Si O Si O O O O O Si Si Si O Si Si Si Si O O O O O O Si O O O O O O O O O O Si Si Si O O Si O O Si O O O Si O O O O O Hf O O Hf O O O O Hf O O O O O O O Hf O Hf O Hf O O Hf O O Hf Hf Hf Hf O Hf Hf O O Hf O O Hf O O O O O O Hf Hf O Hf O O O O O Hf Hf Hf O O Hf O Hf O O Hf O O O O O Tm Mo Tm O Tm Mo O O Mo O O O O Mo O O Tm O O O O O O O", "tags": "10110100000110001001000101100101011111111000110110010101111011101001000121111222212212211111221112221112111221121212212121112112121222221221122211111111111111111111111111", "positions_angstrom": [[1.926, 5.637, 10.527], [8.428, 9.501, 7.436], [1.29, 2.534, 9.597], [0.561, 6.311, 12.609], [6.46, 1.243, 5.96], [8.565, 7.502, 11.996], [7.334, 5.438, 5.677], [0.918, 10.482, 6.474], [5.293, 10.36, 8.205], [8.407, 6.592, 6.135], [3.147, 2.494, 6.043], [8.648, 5.02, 12.622], [7.245, 8.076, 11.244], [2.041, 4.934, 6.013], [6.105, 4.55, 7.927], [6.341, 0.931, 7.552], [5.088, 10.23, 9.798], [0.314, 2.493, 8.287], [7.405, 8.448, 8.132], [1.592, 0.037, 10.177], [0.814, 1.424, 7.196], [8.409, 8.034, 5.305], [5.873, 8.886, 7.743], [4.708, 5.097, 10.266], [0.693, 5.272, 6.881], [5.249, 10.098, 11.408], [5.536, 1.193, 11.813], [3.574, 0.929, 6.088], [9.287, 2.164, 8.68], [5.329, 2.683, 9.612], [3.861, 0.274, 7.564], [1.991, 1.784, 12.174], [2.281, 0.068, 5.576], [0.663, 9.518, 9.295], [2.012, 5.636, 12.146], [9.538, 6.178, 11.916], [5.872, 5.105, 12.747], [0.801, 6.44, 9.665], [9.074, 1.084, 9.901], [7.246, 4.191, 12.841], [1.148, 1.468, 10.846], [7.872, 6.982, 7.627], [10.147, 10.115, 5.525], [5.003, 0.852, 5.29], [0.562, 9.242, 18.458], [0.854, 8.042, 9.91], [0.218, 3.897, 7.546], [6.367, 2.116, 10.715], [1.796, 2.381, 14.851], [9.927, 5.966, 6.11], [1.153, 6.205, 8.108], [5.905, 7.153, 11.267], [7.592, 0.254, 5.299], [10.034, 1.503, 11.166], [3.555, 4.084, 8.054], [6.675, 9.443, 11.889], [3.522, 6.392, 12.374], [7.138, 3.283, 11.477], [2.578, 2.72, 13.389], [6.264, 4.364, 6.295], [4.985, 5.896, 11.655], [9.666, 10.12, 9.528], [9.878, 5.93, 10.32], [4.898, 4.13, 8.967], [7.495, 1.093, 10.16], [6.743, 2.852, 5.845], [3.355, 4.049, 6.428], [2.155, 4.233, 12.915], [0.94, 9.397, 7.678], [4.732, 4.597, 5.74], [8.635, 9.6, 5.827], [7.591, 8.386, 9.714], [4.509, 9.608, 22.895], [3.074, 0.814, 21.107], [5.809, 0.956, 20.876], [5.943, 4.517, 20.172], [7.064, 2.763, 17.276], [7.278, 0.862, 24.654], [1.98, 9.606, 22.689], [0.738, 2.608, 24.277], [7.278, 7.864, 24.666], [2.356, 9.09, 14.971], [7.277, 4.357, 24.661], [4.834, 4.362, 24.703], [4.3, 0.96, 19.519], [4.834, 7.856, 24.706], [4.513, 2.61, 22.89], [8.429, 7.95, 21.046], [0.102, 6.367, 17.924], [8.704, 4.143, 17.366], [3.099, 4.392, 20.994], [7.642, 9.236, 16.28], [5.983, 2.609, 24.283], [9.756, 9.608, 22.898], [4.337, 8.082, 19.081], [0.71, 4.905, 19.92], [7.003, 2.676, 20.613], [4.836, 0.861, 24.706], [7.229, 6.117, 22.705], [5.981, 9.608, 24.286], [5.897, 7.395, 17.551], [8.515, 9.602, 19.047], [3.901, 8.554, 14.0], [0.732, 6.109, 24.279], [9.686, 0.928, 18.932], [9.643, 7.844, 19.255], [8.38, 0.848, 21.035], [3.395, 7.858, 23.174], [5.977, 6.109, 24.286], [8.286, 4.281, 21.13], [6.22, 1.348, 16.207], [8.642, 7.86, 23.188], [3.716, 8.625, 17.132], [7.227, 9.61, 22.701], [7.214, 6.051, 20.595], [4.512, 6.11, 22.887], [10.09, 4.362, 24.708], [7.561, 6.382, 15.505], [2.031, 7.862, 24.652], [8.198, 0.479, 14.143], [9.758, 6.112, 22.893], [2.094, 6.16, 20.584], [1.688, 9.602, 20.564], [3.455, 3.599, 16.78], [3.398, 4.36, 23.171], [3.405, 6.259, 18.985], [5.902, 4.574, 16.964], [1.984, 2.611, 22.689], [3.218, 7.987, 20.952], [2.031, 4.355, 24.646], [1.942, 9.685, 16.924], [3.4, 0.859, 23.172], [8.646, 4.361, 23.186], [10.091, 0.86, 24.706], [9.76, 2.612, 22.894], [0.736, 9.606, 24.278], [0.524, 0.708, 20.43], [8.648, 0.86, 23.183], [2.031, 0.856, 24.642], [8.86, 1.318, 16.847], [7.095, 9.694, 20.53], [1.982, 6.115, 22.693], [10.089, 7.857, 24.71], [7.233, 2.614, 22.7], [7.139, 3.285, 14.145], [5.588, 9.898, 18.892], [1.472, 2.754, 20.551], [6.035, 6.246, 16.19], [5.57, 9.797, 16.678], [5.535, 2.463, 18.696], [5.913, 1.513, 14.092], [8.809, 10.422, 15.675], [7.914, 2.058, 18.939], [4.849, 6.908, 14.969], [2.273, 2.328, 16.647], [0.661, 7.754, 20.586], [10.444, 9.762, 15.738], [2.9, 2.456, 18.967], [10.252, 2.875, 19.183], [10.234, 4.604, 18.176], [5.969, 7.748, 20.292], [0.94, 3.865, 17.112], [4.225, 4.224, 18.879], [3.348, 0.824, 16.678], [0.998, 1.163, 17.463], [4.026, 9.409, 12.161], [8.468, 6.194, 19.109], [3.008, 9.834, 19.066], [4.098, 2.494, 13.724], [5.158, 9.891, 14.59]]}, "structure_after_r2SCAN": {"cell_angstrom": [10.5, 10.5, 30.0], "elements": "O O O O Si O O Si Si Si O O Si O O O O Si Si O O O O O Si Si O Si O O O O O Si Si Si O Si Si Si Si O O O O O O Si O O O O O O O O O O Si Si Si O O Si O O Si O O O Si O O O O O Hf O O Hf O O O O Hf O O O O O O O Hf O Hf O Hf O O Hf O O Hf Hf Hf Hf O Hf Hf O O Hf O O Hf O O O O O O Hf Hf O Hf O O O O O Hf Hf Hf O O Hf O Hf O O Hf O O O O O Tm Mo Tm O Tm Mo O O Mo O O O O Mo O O Tm O O O O O O O", "tags": "10110100000110001001000101100101011111111000110110010101111011101001000121111222212212211111221112221112111221121212212121112112121222221221122211111111111111111111111111", "positions_angstrom": [[1.901, 5.74, 10.442], [8.428, 9.501, 7.436], [1.321, 2.556, 9.558], [0.519, 6.484, 12.507], [6.46, 1.243, 5.96], [8.459, 7.502, 11.96], [7.334, 5.438, 5.677], [0.918, 10.482, 6.474], [5.293, 10.36, 8.205], [8.407, 6.592, 6.135], [3.147, 2.494, 6.043], [8.679, 5.033, 12.542], [7.175, 8.119, 11.188], [2.041, 4.934, 6.013], [6.105, 4.55, 7.927], [6.341, 0.931, 7.552], [5.093, 10.219, 9.79], [0.314, 2.493, 8.287], [7.405, 8.448, 8.132], [1.606, 0.052, 10.14], [0.814, 1.424, 7.196], [8.409, 8.034, 5.305], [5.873, 8.886, 7.743], [4.7, 5.09, 10.261], [0.693, 5.272, 6.881], [5.189, 10.088, 11.408], [5.405, 1.183, 11.779], [3.574, 0.929, 6.088], [9.287, 2.164, 8.68], [5.401, 2.735, 9.656], [3.861, 0.274, 7.564], [2.129, 1.832, 12.062], [2.281, 0.068, 5.576], [0.634, 9.557, 9.285], [1.961, 5.774, 12.047], [9.509, 6.254, 11.851], [5.948, 5.432, 12.695], [0.742, 6.496, 9.625], [9.097, 1.146, 9.953], [7.22, 4.464, 12.972], [1.207, 1.494, 10.803], [7.872, 6.982, 7.627], [10.147, 10.115, 5.525], [5.003, 0.852, 5.29], [0.384, 9.94, 17.914], [0.762, 8.085, 9.897], [0.218, 3.897, 7.546], [6.328, 2.158, 10.836], [1.815, 2.637, 14.622], [9.927, 5.966, 6.11], [1.153, 6.205, 8.108], [5.8, 7.263, 11.016], [7.592, 0.254, 5.299], [10.107, 1.557, 11.173], [3.555, 4.084, 8.054], [6.622, 9.458, 11.896], [3.484, 6.397, 12.289], [6.876, 3.197, 11.949], [2.569, 2.939, 13.178], [6.264, 4.364, 6.295], [4.934, 6.022, 11.575], [9.651, 10.182, 9.54], [9.821, 5.961, 10.26], [4.898, 4.13, 8.967], [7.542, 1.246, 10.311], [6.743, 2.852, 5.845], [3.355, 4.049, 6.428], [1.906, 4.329, 12.702], [0.94, 9.397, 7.678], [4.732, 4.597, 5.74], [8.635, 9.6, 5.827], [7.639, 8.471, 9.701], [4.373, 10.39, 22.396], [2.944, 1.586, 20.571], [5.675, 1.731, 20.376], [5.786, 5.304, 19.724], [7.015, 3.492, 16.711], [7.142, 1.644, 24.156], [1.844, 10.388, 22.19], [0.602, 3.39, 23.778], [7.141, 8.646, 24.168], [2.108, 9.706, 14.71], [7.141, 5.139, 24.162], [4.698, 5.144, 24.205], [4.185, 1.702, 18.975], [4.698, 8.638, 24.207], [4.377, 3.392, 22.391], [8.308, 8.724, 20.554], [-0.05, 7.061, 17.498], [8.663, 4.88, 16.872], [2.973, 5.16, 20.5], [7.854, 9.842, 15.798], [5.846, 3.391, 23.785], [9.62, 10.39, 22.399], [4.209, 8.792, 18.648], [0.592, 5.617, 19.455], [6.842, 3.47, 20.093], [4.699, 1.643, 24.207], [7.092, 6.899, 22.207], [5.845, 10.39, 23.788], [5.922, 8.13, 17.171], [8.313, 10.37, 18.541], [3.8, 9.078, 14.147], [0.596, 6.891, 23.781], [9.508, 1.684, 18.496], [9.463, 8.594, 18.737], [8.257, 1.614, 20.523], [3.258, 8.64, 22.676], [5.841, 6.891, 23.788], [8.156, 5.07, 20.612], [6.242, 1.842, 15.969], [8.505, 8.642, 22.69], [3.752, 9.327, 16.595], [7.091, 10.392, 22.203], [7.066, 6.821, 20.103], [4.375, 6.893, 22.388], [9.954, 5.144, 24.209], [7.556, 6.992, 15.068], [1.895, 8.644, 24.154], [8.096, 1.215, 13.669], [9.621, 6.894, 22.395], [1.942, 6.907, 20.093], [1.543, 10.332, 20.104], [3.407, 4.335, 16.293], [3.261, 5.142, 22.673], [3.246, 7.02, 18.483], [5.849, 5.292, 16.707], [1.848, 3.393, 22.19], [3.073, 8.728, 20.483], [1.895, 5.138, 24.147], [1.853, 10.437, 16.569], [3.263, 1.641, 22.673], [8.509, 5.143, 22.688], [9.954, 1.642, 24.208], [9.624, 3.394, 22.395], [0.6, 10.388, 23.78], [0.386, 1.422, 19.95], [8.512, 1.642, 22.685], [1.894, 1.639, 24.144], [8.84, 2.06, 16.401], [6.952, 10.466, 20.076], [1.845, 6.897, 22.194], [9.952, 8.639, 24.212], [7.097, 3.396, 22.201], [7.081, 3.861, 14.456], [5.446, 10.596, 18.511], [1.353, 3.483, 20.084], [6.088, 6.893, 15.883], [5.816, 10.319, 16.41], [5.409, 3.219, 18.248], [5.882, 1.958, 13.863], [8.814, 11.201, 15.186], [7.803, 2.873, 18.446], [4.782, 7.338, 14.728], [2.293, 2.986, 16.381], [0.518, 8.498, 20.067], [10.47, 10.716, 15.142], [2.762, 3.249, 18.478], [10.141, 3.612, 18.707], [10.203, 5.273, 17.672], [5.793, 8.494, 19.894], [0.922, 4.576, 16.609], [4.111, 4.991, 18.401], [3.412, 1.536, 16.553], [0.933, 1.87, 17.123], [3.962, 9.408, 12.155], [8.161, 7.091, 18.521], [2.857, 10.48, 18.58], [4.117, 2.993, 13.434], [5.107, 10.476, 14.404]]}, "notes_on_the_results": {"known_limit": "Where our DFT code holds a lanthanide's 4f shell in the core, it uses pslibrary's PAW files with an added f projector. That projector was set by agreement with VASP, so a repeat in VASP isn't wholly independent. "}, "run_times": ["melt and quench of 2 cells with the learned potential PET-MAD, 64 runs (170 atoms): 2,460 to 6,256 s each on 4 vCPUs (AMD EPYC, Intel Xeon).", "r²SCAN relaxation in our DFT code, 127 runs (170 atoms): 142 to 1,276 s each on 16 vCPUs (AMD EPYC, Intel Xeon).", "HSE06 single point in our DFT code, 4 runs (170 atoms): 620 to 1,234 s each on 16 vCPUs (AMD EPYC, Intel Xeon)."]}